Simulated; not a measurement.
{"formula": "Rb4SnGeSe6", "space_group": "P1", "property": "refractive index and optical absorption", "method": {"name": "r²SCAN+rVV10 by independent particles, moved to HSE06's gap, without excitons, local fields, phonons or spin–orbit coupling", "program": "dft", "known_error": "In our tests on 54 crystals with direct gaps over 1.2 eV, it missed the refractive index measured below the gap by 3% on average, while Abbe numbers were about a quarter too high, and absorption near the edge was often only half the measured."}, "notes": ["The onsets share the error of HSE06's gap. In our tests on 150 semiconductors to which it gave 1 to 4 eV, HSE06 missed the measured gap by 0.3 eV on average, and was up to about 1 eV too narrow in ionic ones.", "Coordinates of k are in the reciprocal axes of the conventional cell.", "The remaining notes are on the crystal's structure and ground state.", "The gap in r²SCAN+rVV10 is typically 20 to 30% too narrow, by our tests."], "values": {"refractive_index_at_long_wavelengths": 2.1, "electronic_permittivity": 4.41, "refractive_index_at_589_nm": 2.23, "refractive_index_at_589_nm_by_polarisation": {"at 14° from a": 2.14, "at 32° from c": 2.27, "nearly perpendicular to the ac plane": 2.27}, "birefringence_at_long_wavelengths": 0.121, "birefringence_at_589_nm": 0.132, "abbe_number": 9.8, "onset_of_direct_absorption_at_1_per_μm_eV": 2.89, "onset_above_band_gap_eV": 0.13, "onset_of_direct_absorption_at_10_per_μm_eV": 3.29, "direct_absorption_at_589_nm_per_μm": 0, "efficiency_of_an_ideal_solar_cell_0.5_μm_thick_by_direct_absorption_percent": 5.8}, "structure": {"cell": {"a": 7.112, "b": 7.728, "c": 8.898, "alpha": 73.6, "beta": 70.81, "gamma": 65.87}, "sites": [["Rb", "1a", 0, 0, 0], ["Rb", "1a", 0.1789, 0.3972, 0.2557], ["Rb", "1a", 0.4342, 0.745, 0.4446], ["Rb", "1a", 0.7364, 0.6592, 0.8147], ["Sn", "1a", 0.7192, 0.1441, 0.4416], ["Ge", "1a", 0.4486, 0.2613, 0.819], ["Se", "1a", 0.25, 0.5758, 0.8504], ["Se", "1a", 0.3448, 0.1653, 0.6249], ["Se", "1a", 0.4667, 0.0232, 0.0443], ["Se", "1a", 0.7047, 0.398, 0.1997], ["Se", "1a", 0.803, 0.2496, 0.6587], ["Se", "1a", 0.9297, 0.8066, 0.4078]], "relaxed_in": "r²SCAN+rVV10", "starting_structure": "a calculated one from the Open Quantum Materials Database"}, "ground_state": {"method": "r²SCAN+rVV10", "program": "dft", "energy_above_hull_meV_per_atom": 2, "magnetic_order": "none"}, "notes_on_the_results": {"notes": ["Every transition is moved up by 0.61 eV, which makes the least direct gap 2.80 eV, as in HSE06. The band gap in HSE06 is 2.75 eV, and without phonons nothing is absorbed between the two.", "The transition across r²SCAN+rVV10's least direct gap, at the zone-boundary point k = (0, 0.5, 0), is weak: its Kane energy 2|p|²/m is 0.01 eV, as a mean over polarisations. The first transition at that point whose mean Kane energy is 1 eV or more lies 1.99 eV higher.", "Some polarisation reaches 1 per μm at 2.86 eV, and at 3.02 eV all of them do, a spread of 0.16 eV. The first polarisation lies at 21° from a and the last nearly perpendicular to the ab plane, 86° apart.", "Up to 10 eV, the mean ε₂, smoothed by 0.1 eV, has 5 peaks, of which the lowest in energy and the most prominent are 2.4 at 3.8 eV, 3.8 at 4.5 eV, 7.8 at 6.4 eV and 6.5 at 7.7 eV.", "Sunlight (AM1.5G) offers 3.5 mA/cm² above the band gap of 2.75 eV, of which a film 500 nm thick on a mirror, with no reflection at its front, absorbs 2.6 by direct transitions. With only the radiative loss of a perfect absorber with that gap, a film's efficiency would be 5.8%."]}, "run_times": {"this_property": ["HSE06 single point with band energies (12 atoms, 36 k-points, bands at 7 k-points): 44 s on 32 vCPUs (Intel Xeon).", "r²SCAN+rVV10 single point with independent-particle optics (12 atoms, 48 k-points, 151 bands, k·p interpolation between the k-points): 22 s on 16 vCPUs (AMD EPYC).", "r²SCAN+rVV10 single point with independent-particle optics (12 atoms, 48 k-points, 1 k-point for the optics, 25 empty bands): 20 s on 16 vCPUs (AMD EPYC).", "Together these used 35 vCPU-minutes."]}}